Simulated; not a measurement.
{"formula": "Ag3Co(CN)6", "space_group": "P-31m", "property": "surface energy and band edges", "of": {"face": "(1 0 -1 1)", "terminations": ["N (out of CN), with Ag at 0.50 Å, C (out of CN) at 1.06 Å and N at 1.57 Å beneath it as cut", "N (out of CN), with C (out of CN) at 1.06 Å and N at 1.57 Å beneath it as cut"]}, "method": {"name": "r²SCAN on a slab", "program": "dft"}, "notes": ["The cut isn't flat, but goes round some atoms.", "The cut breaks 4.8 Ag–N (2.03 Å) bonds per nm², for the two new faces together.", "The slab's two sides differ, so its energy and stress are their means, and any pair of numbers is in the order of the terminations.", "The slab is bare and stoichiometric. A learned potential (PET-OMat) chose its cut.", "The remaining notes are on the crystal's structure and ground state.", "The gap in r²SCAN is typically 20 to 30% too narrow, by our tests."], "caution": "Some of these results are doubtful; see the notes after them.", "values": {"mean_surface_energy_J_per_m2": null, "ionisation_energy_eV": null, "electron_affinity_eV": null}, "structure": {"cell": {"a": 6.658, "c": 7.411}, "sites": [["Ag", "3f", 0.5, 0, 0], ["Co", "1b", 0, 0, 0.5], ["C", "6k", 0.2218, 0, 0.3462], ["N", "6k", 0.3455, 0, 0.2366]], "relaxed_in": "r²SCAN", "starting_structure": "a calculated one from the Materials Project", "slab": {"atoms": 80, "thickness_A": 22.8, "surface_cell": {"a": 6.66, "b": 9.96, "gamma": 70.5}}}, "ground_state": {"method": "r²SCAN", "program": "dft", "energy_above_hull_meV_per_atom": 370, "magnetic_order": "none"}, "notes_on_the_results": {"notes": ["As cut, the slab has an electric field inside, from a polar cut or from charge that passes between its sides, and it wasn't relaxed. Another termination of this face needn't have one. Such a field tilts a slab's levels, and makes its energy depend on its thickness. So its figures are unreliable, and none is given as a value.", "The remaining notes are on the crystal's structure and ground state.", "The crystal's relaxation moved far from the starting structure."], "on_the_method": {"known_error": "None applies, since it gives no value."}}, "run_times": {"this_property": ["The learned potential PET-OMat, first guess at the structure, which DFT may not use (16 atoms): 10 s on 4 vCPUs (Intel Xeon).", "The learned potential PET-OMat, screening and relaxations of candidate slabs, 4 runs (at most 128 atoms): from 3.5 min (1 face) to 13 min (12 faces) on 16 vCPUs, summing to 27 min.", "r²SCAN relaxation in a fixed cell, 6 runs (cell with vacuum): from 22 s (32 atoms, 9 k-points, 7 steps) to 90 s (64 atoms, 6 k-points, 10 steps) on 16 vCPUs, summing to 6.6 min.", "r²SCAN single point, 20 runs: from 10 s (32 atoms, 32 k-points) to 6.9 min (80 atoms, 54 k-points, cell with vacuum) on 16 vCPUs, summing to 36 min.", "r²SCAN single point, 4 runs: from 17 s (16 atoms, 60 k-points) to 22 s (16 atoms, 72 k-points) on 4 vCPUs (Intel Xeon), summing to 75 s.", "r²SCAN single point with band energies, 3 runs (cell with vacuum): from 82 s (48 atoms, 12 k-points, bands at 20 k-points) to 2.2 min (96 atoms, 8 k-points, bands at 17 k-points) on 16 vCPUs (AMD EPYC), summing to 5.4 min.", "r²SCAN single point with band energies, 2 runs (16 atoms, bands at 1 k-point): 8 s (3×3×3 k-mesh) and 10 s (48 k-points) on 4 vCPUs (Intel Xeon).", "HSE06 single point with band energies (16 atoms, 3×3×3 k-mesh, bands at 2 k-points): 14 s on 16 vCPUs (AMD EPYC).", "HSE06 single point, 3 runs (4 k-points, cell with vacuum): from 19 s (32 atoms) to 3.3 min (64 atoms) on 16 vCPUs, summing to 5.5 min.", "Together these used 22 vCPU-hours.", "These runs were for 6 cuts of its faces together."]}}